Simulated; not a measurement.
{"material": "amorphous SiO₂/largely crystalline HfO₂ with an oxide layer of 50% C and 50% Dy", "family": "dipole layers between amorphous silica and largely crystalline hafnia", "design": {"dopant": "Dy", "codopant": "C", "share": 50}, "added_cations_1e14_per_cm2": {"C": 3.63, "Dy": 3.63}, "method": "Learned potentials made this structure. NEP89 quenched the two films, and PET-MAD relaxed them, and then, with every mass set to 25 u, melted the middle of the stack at 5000 K, held it at 3200 K for 4.5 ps, cooled it to 1400 K in 9 ps and then to 100 K, and relaxed it. r²SCAN in our DFT code at 500 eV (PAW, Γ point, dipole correction) then relaxed it for up to 12 steps, towards 0.12 eV/Å. Atoms tagged 0 stayed where the potentials put them, and those tagged 2 moved as one body. The undoped stacks' and crystalline oxides' values were calculated beforehand in our DFT code, with the same PAW files. A threshold shift is the vacuum step of a blank, which is the same stack with a layer of HfO₂, less this stack's. The learned potential is poor for open 4f shells, so it melted Y in place of Dy, and only the DFT relaxation tells the two apart. There Dy is trivalent, with its 4f electrons held in the core, so their levels are left out of the gap. In trials with C alone, no chain of bonds joined the silica to the hafnia in 12 of 16 cells. The shift of such a cell is that of two separate faces with the oxide between them, and not of a bonded gate stack. About half of the carbon was free CO₂.", "check_against_measurements": "This method missed its check: for six elements, differences between mean shifts were 0.32 V off, where 0.25 was allowed and predicting no change gives 0.44. That supports a large change's direction, and not its size. The other quantities are unchecked. No measured shift was compared for C. Measured with Dy alone, in other stacks: about −0.25 V from a 1 nm cap, of which an unknown share reached the interface (Van Elshocht et al., Journal of Vacuum Science and Technology B 27, 209, 2009).", "limits": "There is no silicon channel, gate metal or fixed charge, and the layer was put at the interface by hand. The potentials have no explicit long-range electrostatics. PET-MAD's energies favour large dipoles more than r²SCAN's do, so it probably exaggerates differences between layers. The slab's free faces can set its gap. The melt's height is fixed by an assumed volume for each oxide, which the added thickness mostly repeats.", "note": "This is one small glass. Its step scatters from glass to glass by 0.6 to 1.2 V, depending on the layer, so only the mean of many is a prediction. A state's shares are as our DFT code divides it among the atoms, and another division would give other shares.", "caution": "Some of these results are doubtful; see the notes after them.", "zero_of_the_shifts": "The blank only adds HfO₂ to HfO₂, which should shift nothing, yet its vacuum step lies 0.26 ± 0.05 V from that of the stack with no layer, for an unknown cause. So the zero of these shifts is unsure by about that much, and those from the blank were mostly more negative than the measured ones.", "threshold_shift_of_all_cells_V": {"mean": -0.302, "standard_error": 0.087, "cells": 124, "mean_from_the_stack_with_no_layer": -0.033}, "r2SCAN": {"vacuum_step_hafnia_less_silica_eV": -0.987, "slab_gap_eV": 4.143, "highest_filled_state_shares": {"Si": 0.0, "O": 0.93, "Hf": 0.05, "C": 0.0, "Dy": 0.02}, "lowest_empty_state_shares": {"Si": 0.0, "O": 0.4, "Hf": 0.6, "C": 0.0, "Dy": 0.0}, "threshold_shift_V": -0.28, "largest_force_left_eV_per_angstrom": 0.12, "dopants": {"C": {"effective_coordination_number": 1.99, "oxygen_bond_angstrom": 1.16, "share_of_its_oxygens_on_Si": 0.0, "share_of_its_oxygens_on_Hf": 0.25}, "Dy": {"effective_coordination_number": 4.52, "oxygen_bond_angstrom": 2.22, "share_of_its_oxygens_on_Si": 0.56, "share_of_its_oxygens_on_Hf": 0.5}}, "Si_O_Si_bridges": 44, "oxygens_on_one_Si": 8, "O_O_bonds": 0}, "structure_from_the_learned_potentials": {"cell_angstrom": [10.5, 10.5, 30.0], "elements": "Si O Si O O O O O O Si O O Si O O O Si O O O Si O O O Si O O O O O Si O Si Si Si Si Si Si O O O O O Si Si O O O Si O O Si O Si Si O O Si O Si O O O O Si O O O O O Si O O O O Hf O O O O Hf O O Hf O Hf Hf O O O O O Hf O Hf O Hf O Hf Hf Hf O Hf O Hf O Hf O Hf O O Hf O O Hf O Hf O O O O O O Hf Hf Hf Hf O O O O Hf O O O O O O O O O Hf O O O C O Dy O C O O O O O O C Dy O C Dy O Dy O O O", "tags": "1101011001111011100000001111101011110001110010010010100110011011100100011222211212221212111121121112121222112221121122111211122112222222111122121111111111111111111111", "positions_angstrom": [[6.952, 3.417, 11.376], [6.228, 2.824, 12.668], [9.562, 9.841, 6.585], [9.815, 6.551, 8.709], [8.583, 8.67, 5.977], [0.059, 0.639, 10.418], [1.87, 1.127, 12.198], [3.155, 3.699, 8.14], [9.185, 4.072, 5.88], [3.672, 6.034, 11.659], [2.64, 0.58, 9.791], [7.761, 9.611, 13.962], [8.61, 7.499, 9.118], [2.905, 9.26, 7.873], [4.116, 8.94, 10.114], [5.892, 3.536, 10.072], [2.742, 9.505, 9.487], [1.441, 1.63, 7.576], [7.373, 2.01, 6.06], [2.531, 6.176, 7.59], [7.741, 3.559, 6.511], [5.068, 5.57, 7.87], [2.299, 7.861, 5.649], [6.284, 1.317, 8.331], [3.182, 0.735, 13.144], [1.403, 2.846, 9.926], [9.32, 8.954, 9.41], [4.325, 4.695, 12.304], [8.196, 1.333, 15.427], [8.574, 0.166, 7.602], [7.849, 8.842, 12.541], [7.752, 3.458, 8.167], [4.862, 8.878, 11.587], [6.899, 2.565, 9.2], [4.839, 3.484, 13.261], [7.4, 10.397, 15.315], [7.122, 0.737, 7.075], [2.515, 6.272, 5.972], [0.587, 4.054, 7.596], [4.082, 10.036, 12.445], [3.877, 2.192, 13.229], [3.396, 5.695, 9.975], [2.121, 0.061, 5.672], [1.067, 1.28, 6.007], [8.399, 6.192, 11.71], [4.037, 5.784, 5.496], [10.129, 0.573, 5.672], [1.305, 8.83, 10.212], [3.575, 5.255, 8.424], [0.416, 9.106, 7.097], [5.186, 3.945, 14.744], [7.108, 8.424, 6.676], [9.972, 6.038, 11.628], [5.492, 5.781, 6.309], [1.964, 9.177, 6.547], [7.796, 6.908, 10.387], [6.475, 9.189, 11.695], [1.657, 3.068, 8.312], [7.347, 8.009, 8.235], [1.497, 1.358, 10.643], [7.676, 4.753, 11.867], [6.373, 9.893, 6.516], [4.694, 7.286, 11.93], [2.188, 6.393, 12.029], [10.219, 9.575, 10.547], [0.985, 2.749, 5.298], [1.237, 5.369, 5.424], [7.842, 2.294, 10.539], [6.233, 7.219, 6.043], [6.572, 4.59, 5.983], [0.334, 4.105, 5.995], [7.951, 7.25, 12.886], [5.831, 0.339, 15.435], [2.354, 8.224, 22.882], [0.59, 3.29, 24.697], [4.102, 7.11, 23.168], [5.848, 5.704, 22.683], [0.68, 1.661, 20.998], [4.061, 1.548, 20.977], [7.607, 0.483, 24.634], [5.794, 0.047, 20.539], [4.098, 3.294, 24.695], [0.597, 0.481, 24.64], [4.096, 1.859, 23.17], [10.24, 6.106, 15.503], [0.602, 7.107, 23.175], [9.321, 5.973, 20.541], [7.594, 3.293, 24.693], [5.498, 3.982, 19.704], [5.832, 6.968, 18.939], [0.29, 2.429, 17.356], [2.636, 3.991, 19.448], [9.345, 4.443, 24.27], [9.288, 1.965, 19.311], [5.982, 5.783, 20.487], [2.341, 0.447, 22.685], [9.364, 0.322, 20.552], [2.192, 6.93, 18.991], [7.353, 2.856, 19.497], [2.344, 4.442, 24.27], [2.403, 0.161, 20.572], [5.846, 2.975, 22.875], [9.269, 1.232, 17.26], [4.095, 5.734, 24.636], [0.592, 1.857, 23.168], [4.109, 8.542, 24.697], [0.639, 8.378, 19.195], [0.624, 6.994, 21.025], [5.847, 4.444, 24.264], [7.602, 8.543, 24.695], [5.853, 8.227, 22.873], [4.057, 8.147, 18.886], [0.279, 4.581, 20.122], [9.345, 5.703, 22.689], [2.189, 5.657, 20.492], [7.601, 1.639, 21.112], [9.355, 9.695, 24.266], [9.356, 8.225, 22.882], [7.871, 4.685, 20.073], [2.367, 1.483, 19.01], [9.789, 10.049, 18.576], [0.607, 8.54, 24.702], [5.569, 9.551, 18.732], [4.116, 2.578, 19.07], [0.819, 2.804, 19.249], [7.598, 1.859, 23.164], [5.855, 9.692, 24.265], [7.578, 6.96, 21.103], [0.558, 9.595, 20.794], [5.85, 0.45, 22.683], [7.593, 5.735, 24.642], [7.602, 7.11, 23.169], [4.099, 0.483, 24.638], [2.344, 2.971, 22.885], [9.351, 0.45, 22.678], [2.339, 5.699, 22.687], [2.314, 9.467, 18.848], [9.401, 7.235, 18.981], [4.061, 6.5, 20.924], [5.893, 1.505, 19.184], [0.596, 5.732, 24.647], [2.354, 9.692, 24.27], [7.683, 9.688, 20.355], [9.344, 2.977, 22.877], [0.234, 0.117, 15.77], [0.445, 9.866, 14.9], [0.587, 9.071, 14.084], [3.89, 10.434, 16.434], [7.275, 6.611, 16.355], [0.177, 6.95, 16.139], [5.703, 7.273, 14.785], [9.306, 9.31, 11.882], [4.056, 9.426, 20.746], [4.361, 2.079, 17.152], [2.802, 0.243, 14.619], [0.592, 7.834, 16.787], [3.472, 5.105, 16.471], [6.165, 2.516, 15.966], [7.724, 2.674, 17.534], [6.485, 6.932, 15.554], [0.947, 6.378, 10.238], [2.53, 5.14, 15.808], [7.513, 8.485, 18.471], [3.933, 8.389, 16.987], [7.923, 9.65, 16.657], [4.383, 5.079, 17.195]]}, "structure_after_r2SCAN": {"cell_angstrom": [10.5, 10.5, 30.0], "elements": "Si O Si O O O O O O Si O O Si O O O Si O O O Si O O O Si O O O O O Si O Si Si Si Si Si Si O O O O O Si Si O O O Si O O Si O Si Si O O Si O Si O O O O Si O O O O O Si O O O O Hf O O O O Hf O O Hf O Hf Hf O O O O O Hf O Hf O Hf O Hf Hf Hf O Hf O Hf O Hf O Hf O O Hf O O Hf O Hf O O O O O O Hf Hf Hf Hf O O O O Hf O O O O O O O O O Hf O O O C O Dy O C O O O O O O C Dy O C Dy O Dy O O O", "tags": "1101011001111011100000001111101011110001110010010010100110011011100100011222211212221212111121121112121222112221121122111211122112222222111122121111111111111111111111", "positions_angstrom": [[6.827, 3.398, 11.356], [6.056, 2.772, 12.597], [9.562, 9.841, 6.585], [9.793, 6.58, 8.708], [8.583, 8.67, 5.977], [0.053, 0.624, 10.526], [1.949, 1.223, 12.197], [3.155, 3.699, 8.14], [9.185, 4.072, 5.88], [3.582, 6.016, 11.666], [2.591, 0.557, 9.783], [7.661, 9.485, 14.001], [8.59, 7.518, 9.137], [2.905, 9.26, 7.873], [4.061, 8.922, 10.146], [5.825, 3.534, 10.014], [2.699, 9.48, 9.491], [1.441, 1.63, 7.576], [7.373, 2.01, 6.06], [2.531, 6.176, 7.59], [7.741, 3.559, 6.511], [5.068, 5.57, 7.87], [2.299, 7.861, 5.649], [6.284, 1.317, 8.331], [3.159, 0.715, 13.214], [1.383, 2.839, 9.919], [9.283, 8.978, 9.438], [4.156, 4.634, 12.305], [8.002, 1.307, 15.323], [8.574, 0.166, 7.602], [7.799, 8.77, 12.556], [7.752, 3.458, 8.167], [4.805, 8.853, 11.619], [6.873, 2.574, 9.186], [4.752, 3.492, 13.298], [7.246, 10.354, 15.286], [7.122, 0.737, 7.075], [2.515, 6.272, 5.972], [0.587, 4.054, 7.596], [4.076, 10.052, 12.466], [3.866, 2.149, 13.53], [3.366, 5.682, 9.973], [2.121, 0.061, 5.672], [1.067, 1.28, 6.007], [8.33, 6.124, 11.698], [4.037, 5.784, 5.496], [10.129, 0.573, 5.672], [1.26, 8.81, 10.207], [3.575, 5.255, 8.424], [0.416, 9.106, 7.097], [5.218, 4.043, 14.713], [7.108, 8.424, 6.676], [9.888, 5.868, 11.583], [5.492, 5.781, 6.309], [1.964, 9.177, 6.547], [7.772, 6.9, 10.389], [6.426, 9.119, 11.712], [1.657, 3.068, 8.312], [7.347, 8.009, 8.235], [1.494, 1.363, 10.664], [7.51, 4.743, 11.87], [6.373, 9.893, 6.516], [4.604, 7.262, 11.956], [2.096, 6.394, 12.002], [10.194, 9.558, 10.59], [0.985, 2.749, 5.298], [1.237, 5.369, 5.424], [7.77, 2.302, 10.546], [6.233, 7.219, 6.043], [6.572, 4.59, 5.983], [0.334, 4.105, 5.995], [7.929, 7.181, 12.888], [5.662, 0.216, 15.408], [2.16, 8.162, 22.796], [0.397, 3.229, 24.611], [3.909, 7.049, 23.083], [5.654, 5.642, 22.597], [0.48, 1.613, 20.907], [3.87, 1.505, 20.896], [7.413, 0.422, 24.548], [5.602, -0.002, 20.456], [3.905, 3.233, 24.61], [0.403, 0.42, 24.554], [3.902, 1.798, 23.085], [9.956, 5.844, 15.788], [0.409, 7.046, 23.09], [9.127, 5.916, 20.452], [7.401, 3.232, 24.607], [5.311, 3.943, 19.562], [5.668, 6.911, 18.875], [0.103, 2.371, 17.265], [2.438, 3.924, 19.393], [9.151, 4.382, 24.184], [9.089, 1.902, 19.216], [5.799, 5.714, 20.409], [2.147, 0.385, 22.599], [9.18, 0.271, 20.468], [1.991, 6.865, 18.909], [7.156, 2.801, 19.407], [2.151, 4.381, 24.184], [2.221, 0.105, 20.489], [5.653, 2.913, 22.789], [9.067, 1.186, 17.177], [3.901, 5.673, 24.551], [0.399, 1.795, 23.082], [3.915, 8.481, 24.611], [0.451, 8.34, 19.132], [0.423, 6.932, 20.945], [5.654, 4.383, 24.178], [7.408, 8.482, 24.609], [5.659, 8.165, 22.788], [3.878, 8.048, 18.834], [0.079, 4.537, 19.991], [9.152, 5.642, 22.604], [1.983, 5.597, 20.403], [7.41, 1.587, 21.025], [9.162, 9.634, 24.18], [9.162, 8.163, 22.796], [7.671, 4.615, 20.032], [2.181, 1.419, 18.919], [9.641, 9.998, 18.527], [0.414, 8.478, 24.617], [5.359, 9.5, 18.65], [3.922, 2.533, 18.985], [0.629, 2.746, 19.155], [7.404, 1.798, 23.078], [5.662, 9.631, 24.18], [7.389, 6.911, 21.011], [0.385, 9.54, 20.736], [5.656, 0.389, 22.597], [7.4, 5.674, 24.556], [7.409, 7.048, 23.084], [3.905, 0.422, 24.553], [2.15, 2.91, 22.799], [9.157, 0.388, 22.593], [2.145, 5.637, 22.601], [2.145, 9.404, 18.763], [9.217, 7.182, 18.893], [3.866, 6.442, 20.82], [5.695, 1.452, 19.104], [0.403, 5.67, 24.561], [2.16, 9.631, 24.185], [7.491, 9.644, 20.266], [9.151, 2.916, 22.791], [0.054, 0.014, 15.693], [0.283, 9.728, 14.857], [0.459, 8.912, 14.067], [3.722, 10.336, 16.45], [6.982, 6.914, 16.313], [-0.072, 6.783, 16.25], [5.348, 7.046, 14.67], [9.252, 9.265, 11.906], [3.867, 9.372, 20.684], [4.188, 2.032, 17.076], [2.673, 0.114, 14.606], [0.397, 7.753, 16.717], [3.268, 5.41, 16.255], [5.976, 2.439, 15.891], [7.52, 2.626, 17.446], [6.15, 6.97, 15.488], [0.88, 6.289, 10.223], [2.48, 5.623, 15.434], [7.325, 8.429, 18.416], [3.786, 8.26, 16.934], [7.8, 9.727, 16.679], [4.034, 5.178, 17.105]]}, "notes_on_the_results": {"known_limit": "Where our DFT code holds a lanthanide's 4f shell in the core, it uses pslibrary's PAW files with an added f projector. That projector was set by agreement with VASP, so a repeat in VASP isn't wholly independent. "}, "run_times": ["melt and quench of 2 cells with the learned potential PET-MAD, 64 runs (166 atoms): 3,417 to 6,874 s each on 4 vCPUs (AMD EPYC, Intel Xeon).", "r²SCAN relaxation in our DFT code, 124 runs (166 atoms): 164 to 922 s each on 16 vCPUs (AMD EPYC, Intel Xeon).", "HSE06 single point in our DFT code, 4 runs (166 atoms): 474 to 797 s each on 16 vCPUs (AMD EPYC, Intel Xeon)."]}